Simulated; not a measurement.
{"formula": "AcSI", "space_group": "R-3m", "property": "lattice thermal conductivity", "of": {"temperature_K": 600}, "method": {"name": "the phonons' Boltzmann equation with three-phonon, four-phonon and isotope scattering, and wave-like tunnelling between branches, on forces from r²SCAN+rVV10", "program": "Our DFT code, phono3py 4.13 and FourPhonon 1.3, with our own scripts for the force constants", "known_error": "In our test of r²SCAN+rVV10 near 300 K on 14 crystals of layers or chains, and none of molecules, it was typically a factor of 1.4 from the measured value, and mostly too high."}, "notes": ["The crystal is taken as perfectly ordered, and any mixing of its elements on one kind of site, as in a solid solution, would usually lower the conductivity, and greatly if their masses differ widely.", "The conductivity is a mean over directions, for the perfect lattice as it is at 0 K, whether or not that survives to this temperature.", "The force constants were fitted to the forces in 124 randomly displaced supercells, with Born charges found by perturbation theory in our DFT code with r²SCAN.", "Across weak bonds the value is the least sure: in three layered crystals, other random supercells moved it by 11 to 24%, and the ratio of the best direction to the worst by up to 37%.", "The strongest bonds set the cubic forces' share, which says little of a loosely held atom.", "The carriers' medians are weighted by the heat that each mode carries, and that of the free path needn't be the product of the other two. These medians follow whichever modes still carry the heat, so more scattering can raise them.", "The carriers' speed along a direction is only its part that way, and the figures that name no direction are of the mean.", "Branches are counted from the lowest at each wavevector.", "The phonons' mesh has 2,025 wavevectors, and a listed mode's share of the heat is that of all its equivalent wavevectors together. The modes nearest Γ also stand for the longer waves that the mesh misses, so their shares, and those of the lowest frequencies, depend on the mesh. The four-phonon rates are sampled at random, so the lifetime and share of a mode that is scattered mostly that way can be far off.", "Tunnelling between branches is in the conductivity, and is left out of the shares of the heat and of the medians.", "Ac is taken as one isotope, and the defects that radioactive decay leaves in a real crystal, which lower its conductivity, are left out.", "Wavevectors q are in the reciprocal axes of the conventional cell.", "The vibrations are calculated without spin–orbit coupling, which can shift them with such heavy atoms.", "The remaining notes are on the crystal's structure and ground state.", "The gap in r²SCAN+rVV10 is typically 20 to 30% too narrow, by our tests."], "caution": "Some of these results are doubtful; see the notes after them.", "values": {"conductivity_W_per_m_K": 1.3, "conductivity_by_axis_W_per_m_K": {"a": 1.8, "b": 1.8, "c": 0.37}, "isotopically_pure_conductivity_W_per_m_K": 1.3, "conductivity_in_100_nm_grains_W_per_m_K": 1.1, "conductivity_by_axis_within_one_100_nm_grain_W_per_m_K": {"a": 1.5, "b": 1.5, "c": 0.27}, "frequency_below_which_heat_is_carried_in_100_nm_grains_cm-1": {"50%": 39, "90%": 90}, "percent_of_heat_by_the_lowest_three_branches_in_100_nm_grains": 74, "lattice_thermal_diffusivity_mm2_per_s": 1.2, "isochoric_heat_capacity_MJ_per_m3_K": 1.08, "heat_carriers": {"median_free_path_nm": 15, "median_speed_km_per_s": 1.4, "median_lifetime_ps": 9.9, "percent_of_heat_capacity_that_carries_half_the_heat": 3.6}, "heat_carriers_along_the_best_direction": {"median_speed_km_per_s": 1.2, "median_lifetime_ps": 9.9, "percent_of_heat_capacity_that_carries_half_the_heat": 2.3}, "heat_carriers_along_the_worst_direction": {"median_speed_km_per_s": 0.74, "median_lifetime_ps": 23, "percent_of_heat_capacity_that_carries_half_the_heat": 0.29}, "frequency_below_which_heat_is_carried_cm-1": {"50%": 36, "90%": 76}, "percent_of_heat_by_frequency_cm-1": {"0 to 20": 25, "20 to 40": 34, "40 to 60": 26, "60 to 80": 5, "80 to 100": 3, "100 to 120": 3, "over 120": 4}, "percent_of_heat_by_branch": {"1": 23, "2": 27, "3": 28, "4": 4, "5": 5, "6": 2, "7 to 18": 11}, "modes_that_carry_the_most_heat": [{"branch": 3, "at": "q = (1/15, 0, 0)", "equivalent_wavevectors": 6, "frequency_cm-1": 16, "speed_km_per_s": 3.0, "lifetime_ps": 39, "percent_of_heat": 3.2}, {"branch": 3, "at": "q = (0, 1/15, 1/3)", "equivalent_wavevectors": 6, "frequency_cm-1": 16, "speed_km_per_s": 2.8, "lifetime_ps": 47, "percent_of_heat": 2.7}, {"branch": 2, "at": "q = (1/15, 0, 0)", "equivalent_wavevectors": 6, "frequency_cm-1": 8, "speed_km_per_s": 1.5, "lifetime_ps": 63, "percent_of_heat": 1.4}, {"branch": 3, "at": "q = (1/15, 0, 1/3)", "equivalent_wavevectors": 6, "frequency_cm-1": 17, "speed_km_per_s": 2.8, "lifetime_ps": 22, "percent_of_heat": 1.3}, {"branch": 3, "at": "q = (0, 0, 1/3)", "equivalent_wavevectors": 2, "frequency_cm-1": 7, "speed_km_per_s": 1.9, "lifetime_ps": 190, "percent_of_heat": 1.3}, {"branch": 2, "at": "q = (1/15, 0, 1/3)", "equivalent_wavevectors": 6, "frequency_cm-1": 8, "speed_km_per_s": 1.4, "lifetime_ps": 91, "percent_of_heat": 1.2}, {"branch": 3, "at": "q = (1/15, 1/15, 1/3)", "equivalent_wavevectors": 12, "frequency_cm-1": 27, "speed_km_per_s": 2.7, "lifetime_ps": 15, "percent_of_heat": 1.2}, {"branch": 1, "at": "q = (1/15, 0, 1/3)", "equivalent_wavevectors": 6, "frequency_cm-1": 8, "speed_km_per_s": 1.2, "lifetime_ps": 80, "percent_of_heat": 0.9}], "heat_capacity_weighted_anharmonic_linewidth_percent_of_frequency": 2.6, "cubic_forces_at_classical_thermal_displacements_percent_of_harmonic": 27, "four_phonon_percent_of_heat_carrying_phonons_scattering": 16, "tunnelling_percent_of_conductivity": 5}, "structure": {"cell": {"a": 4.888, "c": 33.155}, "sites": [["Ac", "6c", 0, 0, 0.1098], ["S", "6c", 0, 0, 0.1995], ["I", "6c", 0, 0, 0.3821]], "relaxed_in": "r²SCAN+rVV10", "starting_structure": "a guess, made by putting other elements into another crystal's structure, and relaxing or resizing it with learned potentials"}, "ground_state": {"method": "r²SCAN+rVV10", "program": "our DFT code", "energy_above_hull_meV_per_atom": 20, "magnetic_order": "none"}, "repeats": [{"of": "the phonons' Boltzmann equation", "report": ["Lattice thermal conductivity at 600 K: 1.33 W/(m K), as a mean over directions. phono3py solved the phonons' Boltzmann equation with three-phonon and isotope scattering, and FourPhonon's rates of four-phonon scattering. The force constants were fitted to the forces of VASP's r²SCAN+rVV10 in 124 randomly displaced supercells, with Born charges found by perturbation theory in our DFT code with r²SCAN. VASP repeated the displaced supercells, on our DFT code's structure, and its restoring forces differ by 0.2%. The whole fit was made again, to its forces alone.", "It is 1.81 in the plane of a and b, and 0.37 along c. Across weak bonds the value is the least sure: in three layered crystals, other random supercells moved it by 11 to 24%, and the ratio of the best direction to the worst by up to 37%.", "The heat capacity is 1.08 MJ/(m³ K). In displacements as large as classical thermal motion's, the cubic forces are 27% of the harmonic ones. The strongest bonds set that figure, which says little of a loosely held atom. Over all the modes, most of which carry little heat, the phonons' widths are on average 2.6% of their frequencies. Four-phonon collisions make 17% of the scattering of those that carry the heat.", "Half of the heat is carried by phonons below 36 cm⁻¹, and nine tenths below 77, in a spectrum that reaches 279 and whose widest gap runs from 125 to 198. Half is carried by free paths of over 15 nm, in modes that hold 3.7% of the heat capacity. Half is carried by phonons that are faster than 1.4 km/s, and half by those that live longer than 9.9 ps. These medians follow whichever modes still carry the heat, so more scattering can raise them. Those figures are of the mean over directions. In the worst one, half of the heat is carried by modes that hold 0.35% of the heat capacity, and the carriers' velocities have a median component that way of 0.70 km/s, and their lifetimes a median of 24 ps. In the best, those are 2.4%, 1.2 km/s and 9.8 ps.", "It would be 26% higher without four-phonon scattering, the same with one isotope of each element, and 3% lower by relaxation times, which treat every collision as resisting the flow. Tunnelling between modes gives 5% of it, or 0.06 W/(m K), which is left out of the shares of the heat above. Our own correction for the longest sound waves, which phono3py's mesh samples poorly, gives 6% of it. In grains of 100 nm, whose walls scatter every phonon, it is 1.08 W/(m K), or 81% as much. That includes 0.06 W/(m K) of tunnelling, which was calculated again with the walls' scattering added to the modes' widths. Tunnelling isn't calculated again for the mean values without four-phonon scattering and with one isotope of each element, but is held at 0.06 W/(m K).", "Any Born charges are our DFT code's, and the same programs solved the Boltzmann equation for both."], "run_times": {"this_calculation": ["phono3py and FourPhonon, phonon Boltzmann transport with three-phonon scattering and randomly sampled four-phonon processes, after a fit of force constants to given forces (6 atoms, 2,025 three-phonon q-points): 3.0 min on 16 vCPUs (AMD EPYC)."]}}], "notes_on_the_results": {"notes": ["The conductivity would be 25% higher without four-phonon scattering, and 3% lower in the relaxation-time approximation.", "Our own correction for the longest sound waves, which phono3py's mesh samples poorly, gives 6% of the conductivity.", "The grains' walls are taken to scatter every phonon. The conductivity in grains includes 0.06 W/(m K) of tunnelling, which was calculated again with the walls' scattering added to the modes' widths. The values by axis within one grain include tunnelling.", "Tunnelling isn't calculated again for the mean values without four-phonon scattering and with one isotope of each element, but is held at 0.06 W/(m K).", "By the fitted force constants, the lowest optical mode at Γ is 43 cm⁻¹, moving the atoms mostly perpendicular to c, with 49% of its kinetic energy on Ac and 47% on I; and the lowest mode of the waves that double the cell, at q = (0, 0, 3/2), is 13 cm⁻¹, moving the atoms mostly perpendicular to c, with 62% of its kinetic energy on Ac and 29% on I. Under 40 cm⁻¹ the fit can be off by tens of cm⁻¹, and can hide a weak instability. A mode can be low because its atoms are heavy, so these shares needn't show which atom is held most loosely.", "A separate calculation of its harmonic spectrum, by frozen waves, found no imaginary mode at its own wavevectors.", "The remaining notes are on the crystal's structure and ground state.", "The crystal lies 20 meV per atom above another structure of this formula, one built by analogy with a form of LaSI, in space group Pbca."]}, "run_times": {"this_property": ["Our DFT code, r²SCAN+rVV10 single point, 110 runs: from 83 s (18 atoms, 3 k-points) to 11 min (30 atoms, 4 k-points) on 4 vCPUs (Intel Xeon), summing to 8.8 h.", "Our DFT code, r²SCAN+rVV10 single point, 18 runs (30 atoms): from 34 s (6 k-points) to 2.7 min (2×2×2 k-mesh) on 16 vCPUs, summing to 26 min.", "Our DFT code, r²SCAN DFPT permittivity and Born charges with their ground state (6 atoms, 49 k-points, 64-point k-mesh for the field's response in a reduced basis, 480-point k-mesh for the sum of the electric susceptibility): 8.1 min on 4 vCPUs (Intel Xeon).", "phono3py and FourPhonon, phonon Boltzmann transport with three-phonon scattering and randomly sampled four-phonon processes, after a fit of force constants to given forces (6 atoms, 2,025 three-phonon q-points): 1.8 min on 16 vCPUs (AMD EPYC)."]}}